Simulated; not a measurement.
{"formula": "CuBrCl", "space_group": "Cmc2_1", "property": "relaxed structure and formation energy", "method": {"name": "r²SCAN+rVV10", "program": "dft", "known_error": "On layered crystals in our tests, it missed measured formation enthalpies by 0.08 eV per atom and volumes by 1.9% on average. Its competing phases and elements may have used any of our builds. Put on one zero, their energies agreed within 0.13 meV per atom in nine of ten, but about one magnetic run in fifty ended in another state."}, "notes": ["The hull is built from a list of measured and predicted phases of these elements, in the same method. Most of those were relaxed by a learned potential and then loosely by DFT, which in a few left the potential's cell as it was.", "In our tests the cohesive energies of 22 transition metals missed by 0.4 eV per atom on average, and a compound carries its elements' errors in proportion.", "The formation energy is relative to fcc Cu, solid Br₂ and Cl₂ molecules.", "Its gap is called direct or indirect in the zone of the magnetic cell, which is 4 times as large as the crystal's primitive cell and folds its bands.", "Without a U, the gap in r²SCAN+rVV10 of a compound with moments on an open d shell can be several times too narrow.", "r²SCAN+rVV10 can choose the wrong magnetic order, or give one to a crystal that really has none."], "caution": "Some of these results are doubtful; see the notes after them.", "values": {"formation_energy_eV_per_atom": -0.608, "energy_above_hull_meV_per_atom": 5, "cohesive_energy_eV_per_atom": 2.92, "band_gap_eV": 0.95, "gap_is_direct": false, "least_direct_gap_eV": 0.99, "density_g_per_cm3": 4.27, "volume_Å3_per_atom": 23.16, "magnetic_order": "antiferromagnetic", "kind_of_order_is_decided_in_this_method": true, "net_moment_μB_per_formula_unit": 0.0, "dimensions_of_bonding": 2, "is_polar": true, "nearest_neighbours_Å": {"Cu–Cl": 2.29, "Cu–Br": 2.41}, "neighbours": {"Cu": "3 Cl (2 at 2.29 and 1 at 3.04 Å) and 3 Br (2 at 2.41 and 1 at 3.02 Å) [CuCl₃Br₃ octahedron, uneven bonds, angles 87 to 95°]", "Br": "3 Cu (2 at 2.41 and 1 at 3.02 Å, the nearest two 89° apart)", "Cl": "3 Cu (2 at 2.29 and 1 at 3.04 Å, the nearest two 95° apart)"}, "shortest_distances_of_other_pairs_Å": {"Cu–Cu": 3.38}, "lowest_mixture_of_other_formulas": [{"formula": "CuBr2", "space_group": "C2/m", "share_of_atoms": 0.5, "formation_energy_eV_per_atom": -0.422, "structure_is_from": "the Materials Project"}, {"formula": "CuCl2", "space_group": "C2/m", "share_of_atoms": 0.5, "formation_energy_eV_per_atom": -0.804, "structure_is_from": "the Materials Project"}], "energy_above_that_mixture_meV_per_atom": 5}, "structure": {"cell": {"a": 3.379, "b": 6.971, "c": 11.801}, "sites": [["Cu", "4a", 0, 0.1496, 0], ["Br", "4a", 0, 0.2268, 0.3741], ["Cl", "4a", 0, 0.4593, 0.6134]], "relaxed_in": "r²SCAN+rVV10", "before_relaxation": {"source": "a calculated one, made by putting other elements into a structure from the Materials Project or the Crystallography Open Database and relaxing it with the learned potential PET-OMat", "space_group": "Cmc2_1", "cell": {"a": 3.411, "b": 7.649, "c": 12.996}, "sites": [["Cu", "4a", 0, 0.1958, 0], ["Br", "4a", 0, 0.1943, 0.3845], ["Cl", "4a", 0, 0.3987, 0.6033]]}}, "notes_on_the_results": {"notes": ["DFT reaches this structure both by itself and after a learned potential has taken the relaxation's first steps. No distortion of lower symmetry was looked for, except any that an order of spins or orbitals brings, so the crystal may be unstable against one.", "The crystal's relaxation moved far from the starting structure.", "Through its 3 Br and 3 Cl, Cu shares edges with 6 Cu.", "The strongest bonds, judged by their lengths, form layers, and the shortest contact between those is Br–Cl at 3.74 Å.", "Another structure of this formula, one from Alexandria in space group P-1, lies 1 meV per atom below the crystal, which counts as a tie, and has nearly the same volume.", "A non-collinear magnetic order, of which none was calculated, is likely to be lower.", "In its magnetic order, a distortion shifts atoms by up to 0.02 Å, which is averaged out in the structure that is given."]}, "run_times": {"relaxation_and_ground_state": ["r²SCAN+rVV10 single point, 20 runs: from 8 s (6 atoms, 96 k-points, light settings) to 45 s (6 atoms, 320 k-points, spin-polarised) on 4 vCPUs (Intel Xeon), summing to 7.0 min.", "r²SCAN+rVV10 single point, 6 runs (spin-polarised, light settings): from 8 s (12 atoms, 90 k-points) to 29 s (24 atoms, 32 k-points) on 16 vCPUs, summing to 2.1 min.", "r²SCAN+rVV10 relaxation, 6 runs (spin-polarised): from 13 s (6 atoms, 324 k-points, 2 steps) to 83 s (24 atoms, 96 k-points, 2 steps) on 16 vCPUs, summing to 4.1 min.", "r²SCAN+rVV10 relaxation, 2 runs (6 atoms, spin-polarised): 20 s (80 k-points, 2 steps) and 39 s (54 k-points, 6 steps) on 4 vCPUs (Intel Xeon).", "r²SCAN+rVV10 single point with band energies, 3 runs (24 atoms, 96 k-points, spin-polarised): from 2.1 min (bands at 17 k-points) to 4.1 min (bands at 101 k-points) on 16 vCPUs (Intel Xeon), summing to 9.0 min.", "Together these used 4.6 vCPU-hours."]}}